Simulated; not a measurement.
{"defect": "Ga in place of Al", "place": "4.9 Å into the amorphous Al₂O₃ from interface 2, amorphous InGaZnO₄ over amorphous Al₂O₃", "stack": "amorphous Al₂O₃ on amorphous InGaZnO₄", "series": ["Ga on the Al site of amorphous Al₂O₃ in a stack of amorphous Al₂O₃ on amorphous InGaZnO₄, by its depth at interface 2, amorphous InGaZnO₄ over amorphous Al₂O₃"], "model": "The clean cell has 270 atoms and is 11.0 × 11.0 Å in the plane. It repeats 14 Å of amorphous InGaZnO₄ and 11 Å of amorphous Al₂O₃, with no vacuum. The periodic stack has 14 Å of amorphous InGaZnO₄ and 11 Å of amorphous Al₂O₃, with two abrupt interfaces and no hydrogen. Both glasses were melted and quenched together, with walls to keep their cations from mixing, on the learned potential NEP89, and then annealed on the learned potential PET-MAD, while a restraint kept the layers from polarising along the normal. This one was chosen from 8 that r²SCAN relaxed, by their energies, gaps, built-in fields and odd coordinations. r²SCAN aged it by keeping whichever of 630 local disturbances lowered it, and relaxed its atoms and its period at a fixed area. The disorder of so small a cell leaves a built-in field of about 0.4 V/nm in the amorphous InGaZnO₄, in r²SCAN. It is one model of many possible local structures.", "method": "Plane-wave PAW DFT in our DFT code, with waves that fade out about a cutoff of 510 eV and end at 561, the one k-point (¼, ¼, ¼) and 0.01 eV of Gaussian smearing. The meta-GGA r²SCAN and the screened hybrid HSE06 each relaxed all the atoms, at a fixed lattice. The learned potential PET-MAD, which knows no charge, relaxed 42 starts near this site and proposed 10 forms. Rough neutral single points, and then the relaxed states' orbitals, suggested which charges could be stable with the Fermi level between about 0.1 and 4.2 eV on HSE06's scale below. No charge past ±4 was tried, nor past ±2 in a cell that differs from the clean one only by an O atom or an added H. r²SCAN relaxed the likeliest forms, and some that were built by rule, with the charge 0 or −1. In each charge that it held, it also relaxed any new form among the lowest two that another learned potential found from those forms and 32 or more distortions. That search had two rounds, whose starts and forms are counted together, repeats included. The second had more and other distortions, and handed up to twice as many forms to r²SCAN. HSE06 relaxed the lowest of them and further starts, with the charge 0 or −1. Each charge's lowest state was then solved again, in every functional, with a free spin and a search for lower electronic states. A charge counts only if it stays at the defect. Its periodic images are removed by this study's own solution of Komsa and Pasquarello's model, with a Gaussian charge and a fitted dipole between layers of calculated permittivity, lined up at the far atoms. As a check, HSE06 relaxed each state again in a cell of twice the area, without that search. A layer's band edges are calculated apart, in the same functional on a k-mesh, and lined up by the potential at its inner atoms. They are the bulk material's, and lack a thin layer's confinement, though a monolayer's are those of the lone sheet. A crystal's have r²SCAN's shift from spin–orbit coupling, which nothing else has, and a glass's lie in the tails of its bands. No energy has vibrations or temperature.", "known_errors": "Against 10 measured levels of dangling bonds at Si and SiC under SiO₂, HSE06 was 0.58 eV off on average (28% of the gap). That failed our check, as it did no better between like cases than predicting no change. On Si its +1/0 levels were on average 0.31 eV too low (28%), and its 0/−1 levels 0.13 eV too high (12%). On SiC those of a C adatom over a second-layer C, which may not be the measured centre, were 2.01 eV too high (62%). Against 46 measured levels of main-group defects in bulk crystals, placed in the middle of such stacks' channels, HSE06 gave a value for 43, and was 0.13 eV off on average (7% of the gap). That missed our marks, but beat predicting no change between like cases. Against 24 measured levels of transition metals placed likewise, HSE06 was 0.18 eV off on average (13% of the gap). That passed our check. Against 9 measured levels in insulators, which are less surely assigned, HSE06 gave a value for 7, and was 0.54 eV off on average (8% of the insulator's calculated gap), mostly too low. That missed our marks, but beat predicting no change between like cases. Against 36 measured valence offsets at insulators, HSE06 was 0.73 eV off on average (36% of their size), mostly too low. That missed our marks, but beat predicting no change between like cases. HSE06's isotropic hyperfine couplings were a median of 22% from 9 measured ones. That missed our marks, but beat predicting no change between like cases. This stack's HSE06 barrier for holes from amorphous InGaZnO₄ into amorphous Al₂O₃, as a mean over its interfaces, is 1.21 eV (127%) under one laboratory's measurement, and has the opposite sign, so which side's band edge is the higher is probably wrong here. A 4×4 k-mesh moved r²SCAN's formation energies of seven defects by up to 0.03 eV (about 1%) in a stack on Si that is 12 Å wide, and a Si vacancy's by 0.18 eV (about 5%) in one of 11 Å. The search for forms had one round unless the method says two, and it can miss a lower one, above all in a glass. After one round, a harder search put some charge over 0.1 eV lower in r²SCAN in 18 of 70 random defects, by 0.55 eV on average (19% of those formation energies) and up to 1.3. After two, a third round did so in 8 of 50 others, by 0.47 eV on average (23% of those formation energies) and up to 1.0. A state with fewer than two unpaired electrons had our DFT code's light search for lower electronic states, and its standard one lowered none of 180 such states. In 139 defects, VASP's r²SCAN levels on the same structures differed by 0.02 eV on average (0.8% of the first layer's HSE06 gap).", "notes": ["None of the other charges that were tried gave HSE06 a deep level in that range. This cell can't show a shallow level.", "The defect may have further levels in its own layer's wider gap, since a charge whose orbital lies in the bands of amorphous InGaZnO₄ can't be kept on it here.", "In HSE06 the valence band of amorphous Al₂O₃ reaches into the gap of amorphous InGaZnO₄, to 0.30 eV, so a level or a Fermi level under that lies in that band."], "conventions": "Edges, levels and orbitals count from each functional's own valence edge of amorphous InGaZnO₄, where that layer comes nearest to the defect. A formation energy has the Fermi level there, and exchanges atoms with α-Ga and fcc Al. A solid element has its r²SCAN structure, a dense k-mesh, and no spin unless it's Cr, Mn, Fe, Co or Ni. A hybrid's energy for a metal is a doubtful zero, as the program often warned there of an unstable state, and its search lowered Co and Ni by 0.1 to 0.3 eV an atom. Atoms keep their numbers in the clean stack. The near atoms' places count from the defect's centre, with z across the layers. Each is at its periodic image nearest that, so a bond may cross the cell's edge. An IAO charge is an atom's charge in our DFT code's intrinsic atomic orbitals.", "the_site_in_the_clean_stack_in_HSE06": {"atoms": [{"atom": "Al151", "bonds_angstrom": ["O 1.807", "O 1.831", "O 1.838", "O 1.892", "O 1.954"], "iao_charge": 1.32}]}, "band_edges_eV": {"HSE06": {"amorphous InGaZnO₄": {"valence": 0.0, "conduction": 2.62}, "amorphous Al₂O₃": {"valence": 0.3, "conduction": 5.74}}, "HISS": {"amorphous InGaZnO₄": {"valence": 0.0, "conduction": 3.55}, "amorphous Al₂O₃": {"valence": 0.24, "conduction": 6.75}}, "TASK": {"amorphous InGaZnO₄": {"valence": 0.0, "conduction": 2.47}, "amorphous Al₂O₃": {"valence": 0.21, "conduction": 6.33}}, "r²SCAN": {"amorphous InGaZnO₄": {"valence": 0.0, "conduction": 1.51}, "amorphous Al₂O₃": {"valence": 0.27, "conduction": 4.65}}}, "lowest held charges as the Fermi level rises through the gap of amorphous InGaZnO₄": {"HSE06": ["0"], "HISS": ["0"], "TASK": ["0"], "r²SCAN": ["0"]}, "charge_states": [{"charge": "0", "formation_energy_eV": {"HSE06": 2.97, "HISS": 3.13, "r²SCAN": 3.03}, "in_HSE06": {"net_spin_moment_mu_B": 0, "atoms": [{"atom": "Ga271", "bonds_angstrom": {"O217": 1.85, "O139": 1.891, "O236": 1.897, "O125": 1.948, "O233": 2.048}, "iao_charge": 1.17}], "new_bonds_angstrom": {"O125–Ga271": 1.95, "O139–Ga271": 1.89, "O217–Ga271": 1.85, "O233–Ga271": 2.05, "O236–Ga271": 1.9}, "largest_move_of_a_host_atom_angstrom": {"within 5 Å": 0.07, "beyond": 0.03}, "included_correction_for_periodic_images_eV": 0.0, "near_atoms_angstrom": {"Ga271": [0.0, 0.0, 0.0], "O217": [1.14, -1.39, -0.44], "O139": [-1.29, 0.53, 1.28], "O236": [1.38, 1.09, 0.71], "O125": [-1.43, -1.03, -0.83], "O233": [-0.29, 1.67, -1.15], "Al150": [1.54, 2.24, -0.97], "O270": [1.89, 0.76, -2.05], "Al141": [-1.1, 2.76, 0.17], "Al166": [-0.71, 0.19, 2.88], "Al175": [-1.92, -2.28, 0.29], "Al174": [2.37, -0.95, -1.64], "O73": [0.2, -1.27, 2.81], "O255": [-0.47, -3.16, 0.87], "Al163": [-2.13, -0.86, -2.45], "Al142": [-3.2, 0.44, 1.01], "Al147": [-0.66, 1.58, -2.92]}}, "change of HSE06's formation energy in a cell of twice the area, eV": 0.0}], "to_add_to_HSE06's_formation_energies_eV": {"with Al from amorphous Al₂O₃ that is in equilibrium with the element O": -7.49}, "charges_tried_and_not_held": {"HSE06": {"−1": "an electron lay in the stack's own empty states, wholly or in part"}, "r²SCAN": {"−1": "an electron lay in the stack's own empty states, wholly or in part"}}, "agreement_of_the_functionals": {"formation_energies_of_one_sign": "1 of 1"}, "run_times": ["r²SCAN relaxation in our DFT code, 7 runs (270 atoms): 71 to 335 s each on 16 vCPUs (AMD EPYC, AMD EPYC 9755, Intel Xeon).", "search of the defect's forms with the learned potential PET-MAD, 2 runs (270 atoms): 270 to 308 s each on 16 vCPUs (AMD EPYC).", "r²SCAN single point with a search for lower states in our DFT code, 2 runs (270 atoms): 135 to 197 s each on 16 vCPUs (AMD EPYC, Intel Xeon).", "r²SCAN rough single points on the proposed forms in our DFT code, 2 runs (270 atoms): 33 to 118 s each on 16 vCPUs (AMD EPYC, Intel Xeon).", "relaxations with a learned potential, and not DFT, 2 runs (270 atoms): 9 to 14 s each on one shared H100.", "HSE06 relaxation in our DFT code (270 atoms): 19 s on one H200.", "HSE06 single point with a search for lower states in our DFT code (270 atoms): 35 s on one H200.", "HSE06 relaxation in our DFT code (270 atoms): 560 s on 16 vCPUs (AMD EPYC 9755).", "HSE06 relaxation in our DFT code (270 atoms): 525 s on 32 vCPUs (Intel Xeon).", "HSE06 single point with a search for lower states in our DFT code (270 atoms): 959 s on 32 vCPUs (AMD EPYC).", "HISS single point with a search for lower states in our DFT code, 2 runs (270 atoms): 50 to 63 s each on one H100.", "TASK single point with a search for lower states in our DFT code (270 atoms): 13 s on one H100.", "TASK single point with a search for lower states in our DFT code (270 atoms): 129 s on 16 vCPUs (AMD EPYC).", "HSE06 relaxation in our DFT code (540 atoms): 555 s on 60 vCPUs (Intel Xeon).", "HSE06 relaxation in our DFT code (540 atoms): 35 s on one H100."]}